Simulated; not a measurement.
{"material": "amorphous SiO₂/largely crystalline HfO₂ with an oxide layer of V, at 3.6×10¹⁴ cations/cm²", "family": "thinner and thicker dipole layers between amorphous silica and largely crystalline hafnia", "design": {"dopant": "V", "codopant": null, "share": 50, "cations": 4}, "added_cations_1e14_per_cm2": {"V": 3.63}, "method": "Learned potentials made this structure. NEP89 quenched the two films, and PET-MAD relaxed them, and then, with every mass set to 25 u, melted the middle of the stack at 5000 K, held it at 3200 K for 4.5 ps, cooled it to 1400 K in 9 ps and then to 100 K, and relaxed it. r²SCAN at 500 eV (PAW, Γ point, dipole correction) then relaxed it for up to 12 steps, towards 0.12 eV/Å. Atoms tagged 0 stayed where the potentials put them, and those tagged 2 moved as one body. The undoped stacks' and crystalline oxides' values were calculated beforehand in the DFT code, with the same PAW files. A threshold shift is the vacuum step of a blank, which is the same stack with a layer of HfO₂, less this stack's. The blank's layer has as many cations as this one. What HSE06 adds to the blank is taken from a blank with eight. No cell was tested for whether bonds still join the silica to the hafnia.", "check_against_measurements": "At this dose the method failed its check. With La, Al and Y, mean shifts from the blank were 0.165 V off, where predicting no shift gives 0.166, though the three came out in the measured order. From the stack with no layer, which wasn't the check's zero, they were 0.05 V off. The measured values were interpolated or scaled from other doses, and the other elements and quantities are unchecked at this one. No measured shift was compared for V.", "limits": "There is no silicon channel, gate metal or fixed charge, and the layer was put at the interface by hand. The potentials have no explicit long-range electrostatics. PET-MAD's energies favour large dipoles more than r²SCAN's do, so it probably exaggerates differences between layers. The slab's free faces can set its gap. The melt's height is fixed by an assumed volume for each oxide, which the added thickness mostly repeats.", "note": "This is one small glass. Its step scatters from glass to glass by 0.6 to 1.2 V, depending on the layer, so only the mean of many is a prediction. A state's shares are as the DFT code divides it among the atoms, and another division would give other shares.", "zero_of_the_shifts": "The blank only adds HfO₂ to HfO₂, which should shift nothing, yet its vacuum step lies 0.21 ± 0.05 V from that of the stack with no layer, for an unknown cause. So the zero of these shifts is unsure by about that much, and those from the blank were mostly more negative than the measured ones. This layer's mean shift is negative from the blank and positive from the stack with no layer, so the calculation doesn't show which way it moves a threshold.", "threshold_shift_of_all_cells_V": {"mean": -0.183, "standard_error": 0.064, "cells": 127, "mean_from_the_stack_with_no_layer": 0.032}, "r2SCAN": {"vacuum_step_hafnia_less_silica_eV": -1.552, "slab_gap_eV": 2.578, "highest_filled_state_shares": {"Si": 0.01, "O": 0.93, "Hf": 0.03, "V": 0.04}, "lowest_empty_state_shares": {"Si": 0.01, "O": 0.26, "Hf": 0.01, "V": 0.72}, "threshold_shift_V": 0.195, "largest_force_left_eV_per_angstrom": 0.076, "dopants": {"V": {"effective_coordination_number": 3.66, "oxygen_bond_angstrom": 1.718, "share_of_its_oxygens_on_Si": 0.27, "share_of_its_oxygens_on_Hf": 0.53}}, "Si_O_Si_bridges": 45, "oxygens_on_one_Si": 6, "O_O_bonds": 0}, "structure_from_the_learned_potentials": {"cell_angstrom": [10.5, 10.5, 28.0], "elements": "Si Si O O O O Si Si O Si Si Si O O Si O O O O O Si Si Si O Si Si O O Si Si O Si O O O O O Si Si O O O O O O O O O O O Si O Si O O O Si O O O Si O O O O O O O O Si Si O O O O O O O O Hf Hf O Hf Hf O O Hf O O Hf Hf O O O Hf O O O O O O O Hf O O Hf Hf Hf Hf O O Hf Hf O O O Hf Hf O O O O O O Hf O O Hf Hf O O O O Hf O O Hf O O O Hf O Hf O O O V O V O O O V O O O V O", "tags": "01010001011101111101010101100000111011110001101110110101101000011001101012222211222222211221121212121111111222211221222111212212121221111122111111111111111111", "positions_angstrom": [[0.085, 1.847, 6.272], [1.049, 8.16, 9.316], [5.733, 1.923, 8.934], [1.497, 2.308, 10.892], [9.48, 2.924, 5.64], [9.494, 8.159, 6.211], [8.336, 3.964, 6.267], [0.948, 8.819, 12.219], [6.788, 7.422, 5.982], [3.088, 2.25, 11.058], [6.791, 1.664, 10.112], [4.91, 0.04, 11.792], [6.843, 3.628, 5.693], [3.416, 6.578, 11.657], [4.707, 7.473, 11.277], [0.22, 8.876, 15.425], [5.969, 6.593, 11.777], [9.889, 9.163, 12.346], [8.656, 5.58, 6.163], [8.382, 7.029, 12.844], [0.212, 9.227, 6.563], [0.508, 3.562, 11.232], [4.4, 2.756, 8.539], [7.606, 4.636, 12.761], [8.275, 7.118, 6.643], [8.658, 7.249, 9.77], [1.46, 8.945, 10.68], [4.267, 8.167, 5.2], [3.259, 9.254, 5.95], [3.869, 7.798, 8.319], [1.657, 8.867, 5.839], [5.261, 3.991, 5.954], [5.889, 9.404, 18.649], [8.13, 5.889, 10.479], [1.306, 1.898, 14.556], [4.216, 2.88, 5.328], [3.708, 0.754, 10.922], [4.439, 2.283, 13.706], [7.474, 6.014, 11.967], [3.676, 3.224, 9.89], [1.594, 2.156, 5.722], [10.28, 0.24, 6.076], [2.362, 7.375, 8.746], [4.75, 7.801, 9.679], [1.234, 7.319, 12.78], [8.092, 7.309, 8.264], [8.298, 1.637, 9.477], [3.47, 2.837, 12.523], [6.577, 2.919, 11.13], [3.715, 9.208, 7.521], [7.026, 3.153, 12.663], [8.08, 8.472, 10.719], [5.203, 6.975, 5.879], [5.822, 3.107, 13.732], [8.313, 3.641, 7.848], [0.486, 9.426, 18.659], [8.399, 8.58, 12.354], [0.012, 2.103, 7.873], [10.289, 7.204, 9.695], [4.516, 6.73, 7.319], [3.172, 1.799, 5.999], [5.078, 5.465, 5.254], [3.427, 1.845, 7.61], [1.295, 4.988, 11.378], [9.969, 3.588, 9.98], [3.462, 0.288, 5.443], [4.916, 3.97, 7.566], [4.698, 8.949, 11.979], [6.308, 0.354, 10.981], [9.313, 2.744, 8.741], [2.107, 5.976, 12.408], [0.502, 9.185, 8.181], [0.37, 2.432, 18.963], [4.405, 4.293, 20.987], [1.928, 2.538, 22.745], [4.737, 6.043, 22.799], [9.987, 2.536, 22.799], [1.928, 6.04, 22.746], [8.392, 4.204, 17.232], [1.744, 3.887, 15.141], [3.294, 9.54, 21.272], [7.177, 9.542, 22.743], [5.882, 7.789, 22.373], [0.631, 4.285, 22.374], [4.405, 0.791, 20.988], [1.877, 7.791, 20.786], [0.63, 7.787, 22.373], [0.356, 0.734, 16.88], [3.733, 2.651, 15.142], [0.633, 0.786, 22.375], [8.545, 9.539, 21.272], [1.954, 7.09, 16.878], [3.041, 6.08, 19.1], [9.657, 0.788, 20.987], [4.191, 6.042, 17.496], [7.127, 7.786, 20.786], [3.006, 0.932, 17.303], [1.928, 9.538, 22.745], [0.475, 5.774, 19.081], [7.179, 6.042, 22.746], [5.388, 4.14, 17.636], [3.036, 9.573, 19.079], [4.114, 2.642, 17.232], [8.009, 2.521, 19.108], [5.585, 9.873, 15.672], [1.285, 7.498, 18.817], [1.504, 4.151, 18.651], [3.294, 6.042, 21.272], [5.88, 0.789, 22.374], [4.736, 9.539, 22.799], [7.175, 2.538, 22.744], [4.322, 9.788, 17.374], [9.61, 9.63, 17.123], [9.988, 6.037, 22.797], [1.877, 4.29, 20.789], [10.0, 7.447, 17.387], [8.544, 2.536, 21.273], [8.544, 6.037, 21.272], [4.734, 2.543, 22.8], [4.265, 7.879, 16.951], [8.426, 9.516, 19.086], [7.463, 9.328, 13.46], [9.655, 4.285, 20.988], [5.491, 1.282, 17.703], [3.294, 2.542, 21.272], [7.127, 0.789, 20.788], [2.918, 4.452, 16.823], [5.879, 4.291, 22.375], [7.148, 4.529, 18.632], [7.124, 4.291, 20.789], [0.346, 5.727, 15.21], [1.877, 0.792, 20.787], [9.655, 7.788, 20.985], [7.249, 7.827, 18.588], [2.433, 5.142, 13.754], [2.568, 10.017, 15.503], [7.076, 0.648, 18.693], [3.072, 2.756, 19.049], [4.406, 7.791, 20.985], [9.987, 9.537, 22.798], [1.58, 0.677, 18.65], [5.918, 6.353, 18.453], [9.467, 2.554, 17.353], [6.032, 7.378, 14.868], [9.286, 2.822, 15.25], [8.087, 1.98, 13.002], [1.26, 0.102, 14.756], [4.814, 0.753, 13.268], [9.628, 2.022, 13.862], [8.337, 0.779, 17.144], [7.783, 8.54, 16.612], [8.271, 6.151, 19.203], [0.493, 7.18, 15.996], [10.415, 3.232, 12.71], [1.641, 9.98, 13.134], [9.811, 0.418, 14.312], [6.736, 8.785, 15.072], [0.643, 3.648, 16.829]]}, "structure_after_r2SCAN": {"cell_angstrom": [10.5, 10.5, 28.0], "elements": "Si Si O O O O Si Si O Si Si Si O O Si O O O O O Si Si Si O Si Si O O Si Si O Si O O O O O Si Si O O O O O O O O O O O Si O Si O O O Si O O O Si O O O O O O O O Si Si O O O O O O O O Hf Hf O Hf Hf O O Hf O O Hf Hf O O O Hf O O O O O O O Hf O O Hf Hf Hf Hf O O Hf Hf O O O Hf Hf O O O O O O Hf O O Hf Hf O O O O Hf O O Hf O O O Hf O Hf O O O V O V O O O V O O O V O", "tags": "01010001011101111101010101100000111011110001101110110101101000011001101012222211222222211221121212121111111222211221222111212212121221111122111111111111111111", "positions_angstrom": [[0.085, 1.847, 6.272], [1.07, 8.178, 9.302], [5.733, 1.923, 8.934], [1.525, 2.344, 10.899], [9.48, 2.924, 5.64], [9.494, 8.159, 6.211], [8.336, 3.964, 6.267], [1.048, 8.882, 12.157], [6.788, 7.422, 5.982], [3.118, 2.28, 11.026], [6.809, 1.696, 10.095], [4.932, 0.067, 11.745], [6.843, 3.628, 5.693], [3.496, 6.61, 11.529], [4.786, 7.52, 11.22], [0.406, 8.967, 15.249], [6.046, 6.667, 11.757], [9.987, 9.21, 12.276], [8.656, 5.58, 6.163], [8.469, 7.098, 12.803], [0.212, 9.227, 6.563], [0.571, 3.643, 11.171], [4.4, 2.756, 8.539], [7.654, 4.699, 12.761], [8.275, 7.118, 6.643], [8.704, 7.257, 9.743], [1.532, 9.002, 10.616], [4.267, 8.167, 5.2], [3.259, 9.254, 5.95], [3.869, 7.798, 8.319], [1.657, 8.867, 5.839], [5.261, 3.991, 5.954], [6.102, 9.533, 18.452], [8.188, 5.911, 10.478], [1.433, 1.988, 14.383], [4.216, 2.88, 5.328], [3.733, 0.784, 10.879], [4.545, 2.314, 13.62], [7.539, 6.071, 11.96], [3.676, 3.268, 9.864], [1.594, 2.156, 5.722], [10.28, 0.24, 6.076], [2.362, 7.375, 8.746], [4.811, 7.857, 9.631], [1.334, 7.375, 12.7], [8.092, 7.309, 8.264], [8.315, 1.635, 9.472], [3.587, 2.896, 12.451], [6.616, 2.982, 11.084], [3.715, 9.208, 7.521], [7.138, 3.199, 12.595], [8.146, 8.511, 10.659], [5.203, 6.975, 5.879], [5.967, 3.059, 13.694], [8.313, 3.641, 7.848], [0.69, 9.551, 18.463], [8.502, 8.636, 12.269], [0.012, 2.103, 7.873], [10.33, 7.21, 9.693], [4.516, 6.73, 7.319], [3.172, 1.799, 5.999], [5.078, 5.465, 5.254], [3.427, 1.845, 7.61], [1.376, 5.062, 11.248], [9.988, 3.606, 9.962], [3.462, 0.288, 5.443], [4.916, 3.97, 7.566], [4.738, 8.98, 11.942], [6.342, 0.392, 10.97], [9.313, 2.744, 8.741], [2.191, 6.038, 12.284], [0.502, 9.185, 8.181], [0.589, 2.547, 18.784], [4.628, 4.423, 20.781], [2.152, 2.668, 22.539], [4.96, 6.173, 22.593], [10.21, 2.666, 22.594], [2.152, 6.17, 22.54], [8.589, 4.345, 17.04], [1.903, 3.951, 14.975], [3.518, 9.67, 21.066], [7.4, 9.671, 22.538], [6.106, 7.919, 22.168], [0.854, 4.415, 22.169], [4.628, 0.921, 20.782], [2.1, 7.92, 20.58], [0.853, 7.916, 22.167], [0.573, 0.836, 16.671], [3.834, 2.732, 15.031], [0.856, 0.916, 22.169], [8.768, 9.669, 21.066], [2.151, 7.175, 16.655], [3.283, 6.209, 18.889], [9.88, 0.917, 20.781], [4.395, 6.165, 17.26], [7.351, 7.916, 20.58], [3.216, 1.071, 17.174], [2.152, 9.668, 22.539], [0.721, 5.917, 18.891], [7.402, 6.171, 22.54], [5.614, 4.282, 17.384], [3.221, 9.658, 18.89], [4.327, 2.78, 17.08], [8.224, 2.648, 18.909], [5.776, 9.98, 15.525], [1.526, 7.641, 18.605], [1.73, 4.29, 18.454], [3.517, 6.172, 21.066], [6.103, 0.919, 22.168], [4.96, 9.669, 22.593], [7.398, 2.668, 22.538], [4.514, 9.916, 17.208], [9.812, 9.74, 16.925], [10.211, 6.167, 22.591], [2.1, 4.419, 20.583], [10.209, 7.561, 17.218], [8.767, 2.666, 21.067], [8.768, 6.167, 21.066], [4.958, 2.672, 22.594], [4.443, 8.02, 16.792], [8.638, 9.632, 18.886], [7.558, 9.424, 13.333], [9.878, 4.415, 20.782], [5.709, 1.424, 17.518], [3.518, 2.671, 21.066], [7.35, 0.918, 20.582], [3.092, 4.568, 16.657], [6.103, 4.42, 22.17], [7.344, 4.67, 18.428], [7.348, 4.42, 20.583], [0.482, 5.801, 15.055], [2.1, 0.921, 20.581], [9.879, 7.918, 20.779], [7.458, 7.942, 18.397], [2.572, 5.212, 13.614], [2.747, 10.142, 15.39], [7.282, 0.767, 18.493], [3.315, 2.924, 18.881], [4.629, 7.921, 20.779], [10.21, 9.666, 22.593], [1.763, 0.797, 18.461], [6.124, 6.484, 18.226], [9.647, 2.685, 17.193], [6.181, 7.444, 14.783], [9.381, 2.897, 15.114], [8.254, 2.049, 12.832], [1.418, 0.2, 14.659], [4.839, 0.767, 13.222], [9.764, 2.101, 13.742], [8.55, 0.892, 16.963], [7.993, 8.645, 16.42], [8.479, 6.273, 19.001], [0.668, 7.26, 15.808], [10.529, 3.408, 12.682], [1.771, 10.033, 13.041], [9.964, 0.5, 14.199], [6.893, 8.859, 14.938], [0.818, 3.753, 16.658]]}, "run_times": ["melt and quench of 2 cells with the learned potential PET-MAD, 64 runs (158 atoms): 4,164 to 5,514 s each on 4 vCPUs (AMD EPYC).", "r²SCAN relaxation, 128 runs (158 atoms): 107 to 878 s each on 16 vCPUs (AMD EPYC, Intel Xeon).", "HSE06 single point, 4 runs (158 atoms): 490 to 1,251 s each on 16 vCPUs (AMD EPYC, Intel Xeon)."]}